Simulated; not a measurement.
{"formula": "AgBrCl2", "space_group": "R-3m", "property": "spin–orbit splittings at the band edges", "method": {"name": "r²SCAN with spin–orbit coupling", "program": "dft", "known_error": "In our tests on 11 semiconductors with no atom heavier than tellurium, r²SCAN's split-off energies were typically 5% under the measured ones (in Carrier and Wei, arXiv:cond-mat/0403409), while its gaps are usually too narrow, and its spin splittings have had only one test against measurement (Sakano et al., arXiv:1205.3005)."}, "notes": ["The bands, and so the gap, were made self-consistent with spin–orbit coupling, with no atom moved.", "The crystal has an inversion, which with time reversal keeps every level twofold, so no band's spins are split.", "Coordinates of k are in the reciprocal axes of the conventional cell."], "caution": "The crystal's structure or ground state is in some doubt; see the notes after the results.", "values": {"r²SCAN_gap_without_the_coupling_eV": 0.76, "r²SCAN_gap_with_the_coupling_eV": 0.71, "valence_top_at": "zone-boundary point k = (0, 0, 1.5)", "conduction_bottom_at": "zone-boundary point k = (0, 0, 1.5)", "valence_spin_splitting_meV": 0, "valence_spin_splitting_coefficient_α_eV_Å": 0, "conduction_spin_splitting_meV": 0, "conduction_spin_splitting_coefficient_α_eV_Å": 0}, "structure": {"cell": {"a": 3.995, "c": 23.058}, "sites": [["Ag", "3a", 0, 0, 0], ["Br", "3b", 0, 0, 0.5], ["Cl", "6c", 0, 0, 0.3951]], "relaxed_in": "r²SCAN+rVV10", "starting_structure": "a calculated one from the Open Quantum Materials Database"}, "ground_state": {"method": "r²SCAN+rVV10", "program": "dft", "energy_above_hull_meV_per_atom": 60, "magnetic_order": "none"}, "notes_on_the_results": {"notes": ["Without the coupling, neither edge is a threefold level that lies clear of the other bands, so no split-off energy is given.", "The remaining notes are on the crystal's structure and ground state.", "At its size, the gap in r²SCAN+rVV10 is typically 20 to 40% too narrow, by our tests, and can be under half the real one."]}, "run_times": {"this_property": ["r²SCAN single point, 2 runs (4 atoms): 7 s (432 k-points) and 10 s (100 k-points) on 4 vCPUs (Intel Xeon).", "r²SCAN single point with band energies, 3 runs (4 atoms, 256 k-points): from 7 s (bands at 151 k-points) to 16 s (bands at 17 k-points) on 4 vCPUs (Intel Xeon), summing to 30 s.", "r²SCAN+SOC single point with band energies (4 atoms, 196 k-points, with a search for the band edges over many further k-points): 7 s on 16 vCPUs (Intel Xeon).", "Together these used 5.0 vCPU-minutes."]}}